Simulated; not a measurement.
{"formula": "C14H14IN3", "space_group": "P-1", "property": "orbital make-up of the electronic states", "method": {"name": "r²SCAN+rVV10, with Löwdin's projections of the states", "program": "our DFT code", "known_error": "In our tests on 61 crystals, our DFT code and VASP agreed within 0.05 eV on a centre and 1 point on a share nine times in ten, but another choice of orbitals often changes a share by 10 to 60% of itself, and typically moves a centre by 0.1 eV, or by 0.3 for an early metal's d and 0.7 for a metal's p."}, "notes": ["Our DFT code projects the states on free atoms' orbitals, made orthogonal by Löwdin's method, and our own script averages over energy, so counts and shares are approximate.", "A shell's centre is the mean energy of the middle 80% of its filled states, over all its element's atoms, and its marks are the means around their 10% and 90% points. Its count includes its share of the bonds, so a formally empty shell has one too.", "What a shell has below the lowest energy that is counted, as in the 2s bands of N, O and F, is left out, so its count can be short.", "Energies are from the valence-band top, and states are counted down to −12 eV. A shell may have gaps between its marks, so its centre is a mean and needn't be a level. Weight in a distant band can pull a mark far out, and the centre too.", "The shares of the highest filled and the lowest empty state are means over any states that are degenerate with them. Those within 0.3 eV can differ, since a flatter band nearby can outweigh that state.", "The rest of the states lies in shells that aren't named, such as most elements' outer s, or in no orbital, as between the atoms.", "These states are calculated without spin–orbit coupling, which would split I 5p.", "The remaining notes are on the crystal's structure and ground state.", "With spin–orbit coupling a gap in r²SCAN+rVV10 is usually too narrow, so it needn't be nearer the real one than the gap without."], "caution": "The crystal's structure or ground state is in some doubt; see the notes after the results.", "structure": {"cell": {"a": 7.519, "b": 9.856, "c": 9.978, "alpha": 65.11, "beta": 73.58, "gamma": 76.7}, "sites": [["C", "2i", 0.0181, 0.4001, 0.2646], ["C", "2i", 0.1365, 0.6999, 0.0044], ["C", "2i", 0.2069, 0.5525, 0.0172], ["C", "2i", 0.2124, 0.8128, 0.8732], ["C", "2i", 0.2335, 0.0781, 0.3185], ["C", "2i", 0.2427, 0.9236, 0.3874], ["C", "2i", 0.2601, 0.1468, 0.1609], ["C", "2i", 0.2669, 0.3077, 0.0775], ["C", "2i", 0.2896, 0.0543, 0.0798], ["C", "2i", 0.2972, 0.9007, 0.155], ["C", "2i", 0.288, 0.6726, 0.3813], ["C", "2i", 0.3446, 0.5167, 0.9028], ["C", "2i", 0.3541, 0.7797, 0.7604], ["C", "2i", 0.422, 0.6326, 0.7729], ["H", "2i", -0.0596, 0.3094, 0.2875], ["H", "2i", 0.0286, 0.7255, 0.0924], ["H", "2i", 0.0789, 0.3761, 0.361], ["H", "2i", 0.0777, 0.4954, 0.7537], ["H", "2i", 0.1639, 0.9305, 0.8556], ["H", "2i", 0.1543, 0.6386, 0.3925], ["H", "2i", 0.2165, 0.1409, 0.3892], ["H", "2i", 0.2306, 0.8648, 0.5081], ["H", "2i", 0.3199, 0.6381, 0.4916], ["H", "2i", 0.3064, 0.1032, 0.9577], ["H", "2i", 0.3261, 0.8231, 0.0983], ["H", "2i", 0.4111, 0.8728, 0.6616], ["H", "2i", 0.4009, 0.6252, 0.3114], ["H", "2i", 0.4697, 0.3897, 0.3164], ["N", "2i", 0.1621, 0.417, 0.1285], ["N", "2i", 0.2752, 0.8373, 0.3065], ["N", "2i", 0.377, 0.3634, 0.9425], ["I", "2i", 0.2437, 0.2335, 0.6306]], "relaxed_in": "r²SCAN+rVV10", "starting_structure": "a measured one from the Crystallography Open Database"}, "values": {"filled_shells": {"C 2p": {"electrons_per_atom": 2.7, "centre_eV": -5.47, "lower_mark_eV": -9.2, "upper_mark_eV": -1.8}, "H 1s": {"electrons_per_atom": 0.6, "centre_eV": -6.05, "lower_mark_eV": -9.2, "upper_mark_eV": -3.7}, "N 2p": {"electrons_per_atom": 3.0, "centre_eV": -5.24, "lower_mark_eV": -9.3, "upper_mark_eV": -1.4}, "I 5p": {"electrons_per_atom": 5.7, "centre_eV": -0.12, "lower_mark_eV": -0.3, "upper_mark_eV": 0.0}}, "shares_within_0.3_eV_of_the_valence_band_top_percent": {"I 5p": 92, "C 2p": 4, "N 2p": 1, "H 1s": 1, "the rest": 2}, "shares_within_0.3_eV_of_the_conduction_band_bottom_percent": {"C 2p": 67, "N 2p": 27, "H 1s": 2, "I 5p": 1, "the rest": 3}, "shares_of_the_highest_filled_state_percent": {"I 5p": 92, "C 2p": 5, "N 2p": 2, "the rest": 1}, "shares_of_the_lowest_empty_state_percent": {"C 2p": 68, "N 2p": 27, "H 1s": 2, "the rest": 3}}, "ground_state": {"method": "r²SCAN+rVV10", "program": "our DFT code", "energy_above_hull_meV_per_atom": 179, "magnetic_order": "none"}, "notes_on_the_results": {"notes": ["The remaining notes are on the crystal's structure and ground state.", "In our tests on crystals of molecules, so narrow a gap in r²SCAN+rVV10 was typically 25 to 40% narrower than HSE06's, which may itself be too narrow."]}, "run_times": {"this_property": ["Our DFT code, r²SCAN+rVV10 single point with density of states (64 atoms, 36 k-points, 392-point k-mesh for the density of states): 4.5 min on 16 vCPUs (Intel Xeon)."]}}